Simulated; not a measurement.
{"subject": "InP with Ge on 3.12% of the P sites (6.1×10²⁰ cm⁻³)", "series": ["Dopants on 3.12% of the P sites of InP (6.1×10²⁰ cm⁻³)", "Ge on P in InP"], "host": {"name": "InP", "space_group": "F-43m", "conventional_vectors_ang": {"a": [5.886, 0.0, 0.0], "b": [0.0, 5.886, 0.0], "c": [0.0, 0.0, 5.886]}, "about": "Its lattice was relaxed beforehand in our DFT code, with r²SCAN+rVV10.", "conduction_edge_at": "Γ", "valence_edge_at": "Γ"}, "cell": {"about": "One neutral dopant in a periodic cell with the undoped lattice, so the dopants form an ordered array, all of them substitutional, with no pairs, clusters or compensating defects. It doesn't show whether so much can be dissolved, or how much of it would be active in a real sample. In particular, one neutral dopant can't form a negative DX centre by taking another's electron.", "formula": "In32P31Ge", "nearest_dopants_apart_ang": 11.8, "vectors_ang": [[11.771, 0.0, 0.0], [0.0, 11.771, 0.0], [0.0, 0.0, 11.771]]}, "structure": {"method": "r²SCAN in VASP 6.6.1 (our patched build), on a k-mesh of 3×3×3, through Γ, with our own optimiser. PBEsol first relaxed 6 starts with no symmetry in a cell of 64 atoms: the dopant on its site, with its neighbours moved out or in, with a bond broken in either of two ways, and shaken. r²SCAN then relaxed the lowest few there, each with the symmetry that it nearly had, and the best once more with no symmetry and a bond stretched. A form with less symmetry is taken only if it's lower by about 0.03 eV. In r²SCAN, a dopant whose valence differs from the replaced atom's began with a moment, and unless one is given lost it, or was lower without it. A hybrid's own relaxation, which wasn't run, might trap a carrier that this leaves free.", "site": "P site, beside 4 In", "point_group": "-43m", "keeps_the_site's_symmetry": true, "dopant's_move_ang": 0.0, "bonds_ang": ["In 2.573", "In 2.573", "In 2.573", "In 2.573"], "the_replaced_atom's_bonds_ang": ["In 2.549", "In 2.549", "In 2.549", "In 2.549"], "atoms_near_the_dopant_ang": ["Ge 0.000 0.000 0.000", "In -1.486 -1.486 -1.486", "In -1.486 1.486 1.486", "In 1.486 -1.486 1.486", "In 1.486 1.486 -1.486", "P 0.006 2.960 -2.960", "P 0.006 -2.960 2.960", "P -0.006 -2.960 -2.960", "P 2.960 0.006 -2.960", "P 2.960 -2.960 0.006", "P -2.960 0.006 2.960", "P -2.960 -0.006 -2.960", "P -2.960 2.960 0.006", "P -2.960 -2.960 -0.006", "P -0.006 2.960 2.960", "P 2.960 -0.006 2.960", "P 2.960 2.960 -0.006"]}, "lattice_strain": {"method": "r²SCAN in VASP 6.6.1 (our patched build): the doped cell's stress, less the undoped cell's and corrected for the plane waves' cutoff and the forces left on its atoms, over the host's stiffness. This is the strain that would free the cell, to first order, averaged over the dopant's orientations. It includes the free carriers' own effect. The bands below are at the undoped lattice, and the gap's further change is the undoped host's under this strain, in r²SCAN.", "known_error": "Against measured lattices, for 17 dopants in Si, Ge, diamond, GaAs, GaSb and two oxides, the median error in the strain over the dopants' density was 0.25 Å³, or 9%, with every sign right, which passed our check. In those oxides, Nb's in SrTiO₃ was 1% too large, and Sn's in In₂O₃ 37% too small. It has no layered host.", "mean_linear_strain_percent": 0.124, "linear_strain_over_the_dopants'_density_ang3": 2.02, "gap's_further_change_eV": -0.022}, "bands": {"method": "Each method is a self-consistent run in VASP 6.6.1 (our patched build) on the structure above, with a Gaussian smearing of 0.08 eV and no spin–orbit coupling. Our own script unfolds its orbitals by projecting them on the host's Bloch states. A doped cell's band edge is where most of the weight of the host's edge state has gone, so the dopant's own states may lie in the gap beyond it. Where the dopant splits degenerate states, an edge or valley is the mean of those that fold onto one k-point of the cell. Changes are from the same cell with no dopant, and an edge's own shift is against the mean potential at the cores of the host's atoms beyond the dopant's neighbours. A share on an atom is that of the weight within all the atoms' spheres. Carriers count as free where over half of their orbital (or 35%, if that gives a whole number of them) lies on the host's few states nearest the edge, or nearly all on its nearest dozen, and the edge itself holds some. Two filled orbitals that share one such state evenly count as one. The plane waves reach 430 eV, with the PAW files Ge_d_GW, In_d_GW and P_GW. The undoped host's Fermi surface for that many carriers comes from fine k-meshes of its primitive cell, in the same method, at 0 K, and gives the rigid bands' values. The unfolded band's shift and slope at 4 pairs of k-points then give the values with the dopant, and those with the same carriers in a uniform background in its place. Those points lie away from the array's Bragg planes, on HSE06's surface for the nearest of 0.5, 1, 2 or 3 carriers in the cell. An ordered array also slows an orbital just by mixing in the host's states that it folds nearby, as a random alloy wouldn't. So the slope is divided by that which the same mixture of up to 14 of the nearest would have in the rigid bands. The Fermi level and the edges keep the array's repulsion between those states, except among nearly level ones, whose mean is taken. The optical mass is ne²/ε₀ωp², with ωp unscreened, so a measured plasma edge lies lower by about √ε∞. It has no enhancement by phonons. None of these functionals has the carriers' dynamical screening, which narrows a real doped crystal's gap, and only the hybrid has part of their exchange. The absorption edge is the lowest vertical transition that the carriers don't block, whether or not it's allowed, with no excitons or band tails. The band that holds no carriers is taken to shift as its edge does. The array folds host states near the valence edge onto each other, and the dopant's self-consistent potential mixes them. The scattering potential is the root-mean-square matrix element between those that first become nearly level, about 0.23 eV from the edge and 0.53 Å⁻¹ apart, times the cell's volume. Where a second band is nearly level at the same wavevector, the mean includes the element with it too, which may be zero by symmetry. In the Born approximation the rate of scattering between them goes as its square. It isn't a mobility, and says nothing of scattering between other states. It's left out where the dopant mixes them strongly with further levels.", "known_error": "The masses missed our check against measured plasma energies: for 10 pairs of host and dopant, HSE06's median error was 32%, and the meta-GGAs' 19 to 34%. In HSE06, Mo in In₂O₃ got no mass, and counts as a miss. P in Ge was within 1%, Sn in In₂O₃ about 10% too light, C in GaAs 45% too heavy, and Nb in SrTiO₃ 65% too light. Two labs' masses for Al in ZnO themselves differ by a factor of 1.8. The rise of the absorption edge, or of the Fermi level over the valence edge, missed our check: for 10 donors in oxides and GaN, HSE06's was always above the measured one, by a median of 0.24 eV, or 82%, and the meta-GGAs' by 0.23 to 0.29 eV. It had the right order in 39 of the 41 pairs of one lab's samples that differ by over 0.05 eV. The gap's narrowing by carriers missed our check: for Si in β-Ga₂O₃ and Zn in GaAs, HSE06 gave only about 12% of that inferred from measurements, and the meta-GGAs about 5%. In our tests on F in ZnO and Al in Si, a cutoff of 620 eV with finer grids moved the meta-GGAs' change of gap, Fermi level and mass by at most 1%. For Al in 54 atoms of Si, a finer k-mesh moved HSE06's by 3%, 1% and under 1%. The array's shape matters. For 147 dopants in two shapes of cell, scaled to one concentration, r²SCAN's change of gap differed by a median of 0.012 eV (28% of it), and for one in ten by over 0.04 eV, or more than its own size. Between two shapes of cell, for 120 donors and acceptors in r²SCAN, the dopant's effect on the Fermi level differed by a median of 0.006 eV (2% of its depth), and for one in ten by over 0.04 eV (9%). Its effect on the mass differed by under 4% of the mass for nine in ten. ", "HSE06, a screened hybrid": {"k_mesh": "2×2×2, shifted off Γ", "spin": "It was run without spin.", "outcome": "Each dopant gives 1 free hole to the host's valence band, or 6.1×10²⁰ cm⁻³.", "undoped_gap_eV": 1.397, "gap_change_eV": -0.135, "conduction_edge": {"shift_eV": 0.066, "weight_kept_percent": 98, "on_the_dopant_percent": 1.2}, "valence_edge": {"shift_eV": 0.201, "weight_kept_percent": 84, "on_the_dopant_percent": 10.0, "split_between": [{"shift_eV": -0.494, "weight_percent": 15}, {"shift_eV": 0.201, "weight_percent": 84}]}, "free_holes": {"with_the_dopant": {"fermi_level_below_the_valence_edge_eV": 0.154, "fermi_level_below_the_conduction_edge_eV": 1.416, "absorption_edge's_rise_eV": 0.163, "optical_mass_in_electron_masses": 0.486, "unscreened_plasma_energy_eV": 1.32}, "undoped_in_a_uniform_background": {"gap_change_eV": -0.007, "fermi_level_below_the_valence_edge_eV": 0.185, "absorption_edge's_rise_eV": 0.322, "optical_mass_in_electron_masses": 0.486, "unscreened_plasma_energy_eV": 1.32}, "undoped_with_rigid_bands": {"fermi_level_below_the_valence_edge_eV": 0.182, "absorption_edge's_rise_eV": 0.327, "optical_mass_in_electron_masses": 0.487, "unscreened_plasma_energy_eV": 1.32, "states_at_the_fermi_level_per_eV_cm3": 5.1e+21}}, "band_at_the_fermi_surface": {"slope_over_the_undoped_band's": 1.0, "at_each_pair_of_k_points": [1.03, 1.0, 1.0, 1.0], "with_only_the_seven_nearest_put_down_to_the_array": 0.91, "with_the_array's_own_slowing": 0.79, "weight_kept_percent": 69, "on_the_dopant_percent": 13.0, "mostly_in_its_shell": "p", "on_the_replaced_atom_when_undoped_percent": 2.3}, "scattering_potential_for_holes_eV_ang3": 140.0, "notes": ["The mass with the dopant is rough, and may change much with the cell, since the band keeps only 69% of its weight at the sampled k-points."]}, "r²SCAN, a meta-GGA": {"k_mesh": "6×6×6, shifted off Γ", "spin": "It was started with a moment, and lost it.", "outcome": "Each dopant gives 1 free hole to the host's valence band, or 6.1×10²⁰ cm⁻³.", "gap_change_eV": -0.106, "conduction_edge": {"shift_eV": 0.066, "weight_kept_percent": 98, "on_the_dopant_percent": 1.0}, "valence_edge": {"shift_eV": 0.172, "weight_kept_percent": 85, "on_the_dopant_percent": 9.7, "split_between": [{"shift_eV": -0.477, "weight_percent": 15}, {"shift_eV": 0.172, "weight_percent": 84}]}, "free_holes": {"with_the_dopant": {"fermi_level_below_the_valence_edge_eV": 0.148, "fermi_level_below_the_conduction_edge_eV": 1.125, "absorption_edge's_rise_eV": 0.183, "optical_mass_in_electron_masses": 0.504, "unscreened_plasma_energy_eV": 1.3}, "undoped_in_a_uniform_background": {"gap_change_eV": 0.012, "fermi_level_below_the_valence_edge_eV": 0.175, "absorption_edge's_rise_eV": 0.328, "optical_mass_in_electron_masses": 0.505, "unscreened_plasma_energy_eV": 1.29}, "undoped_with_rigid_bands": {"fermi_level_below_the_valence_edge_eV": 0.175, "absorption_edge's_rise_eV": 0.316, "optical_mass_in_electron_masses": 0.502, "unscreened_plasma_energy_eV": 1.3, "states_at_the_fermi_level_per_eV_cm3": 5.3e+21}, "rigid_bands'_change_with_spin_orbit_coupling": {"fermi_level's_depth_eV": 0.028, "optical_mass_percent": 8}}, "band_at_the_fermi_surface": {"slope_over_the_undoped_band's": 1.0, "at_each_pair_of_k_points": [1.02, 0.99, 0.99, 0.99], "with_only_the_seven_nearest_put_down_to_the_array": 0.91, "with_the_array's_own_slowing": 0.8, "weight_kept_percent": 70, "on_the_dopant_percent": 12.0, "mostly_in_its_shell": "p", "on_the_replaced_atom_when_undoped_percent": 2.3}, "scattering_potential_for_holes_eV_ang3": 130.0}, "TASK, a meta-GGA made for band gaps": {"k_mesh": "6×6×6, shifted off Γ", "spin": "It was started with a moment, and lost it.", "outcome": "Each dopant gives 1 free hole to the host's valence band, or 6.1×10²⁰ cm⁻³.", "gap_change_eV": -0.129, "conduction_edge": {"shift_eV": 0.063, "weight_kept_percent": 97, "on_the_dopant_percent": 1.0}, "valence_edge": {"shift_eV": 0.191, "weight_kept_percent": 84, "on_the_dopant_percent": 10.0, "split_between": [{"shift_eV": -0.497, "weight_percent": 15}, {"shift_eV": 0.192, "weight_percent": 84}]}, "free_holes": {"with_the_dopant": {"fermi_level_below_the_valence_edge_eV": 0.151, "fermi_level_below_the_conduction_edge_eV": 1.857, "absorption_edge's_rise_eV": 0.153, "optical_mass_in_electron_masses": 0.494, "unscreened_plasma_energy_eV": 1.31}, "undoped_in_a_uniform_background": {"gap_change_eV": 0.015, "fermi_level_below_the_valence_edge_eV": 0.182, "absorption_edge's_rise_eV": 0.329, "optical_mass_in_electron_masses": 0.492, "unscreened_plasma_energy_eV": 1.31}, "undoped_with_rigid_bands": {"fermi_level_below_the_valence_edge_eV": 0.183, "absorption_edge's_rise_eV": 0.315, "optical_mass_in_electron_masses": 0.489, "unscreened_plasma_energy_eV": 1.32, "states_at_the_fermi_level_per_eV_cm3": 5.1e+21}}, "band_at_the_fermi_surface": {"slope_over_the_undoped_band's": 0.99, "at_each_pair_of_k_points": [1.01, 0.99, 0.98, 0.98], "with_only_the_seven_nearest_put_down_to_the_array": 0.9, "with_the_array's_own_slowing": 0.79, "weight_kept_percent": 69, "on_the_dopant_percent": 13.0, "mostly_in_its_shell": "p", "on_the_replaced_atom_when_undoped_percent": 2.3}, "scattering_potential_for_holes_eV_ang3": 140.0, "notes": ["The mass with the dopant is rough, and may change much with the cell, since the band keeps only 69% of its weight at the sampled k-points."]}, "LAK, a meta-GGA made for gaps and bonding": {"k_mesh": "6×6×6, shifted off Γ", "spin": "It was started with a moment, and lost it.", "outcome": "Each dopant gives 1 free hole to the host's valence band, or 6.1×10²⁰ cm⁻³.", "gap_change_eV": -0.132, "conduction_edge": {"shift_eV": 0.065, "weight_kept_percent": 98, "on_the_dopant_percent": 1.0}, "valence_edge": {"shift_eV": 0.197, "weight_kept_percent": 80, "on_the_dopant_percent": 12.0, "split_between": [{"shift_eV": -0.418, "weight_percent": 19}, {"shift_eV": 0.201, "weight_percent": 80}]}, "free_holes": {"with_the_dopant": {"fermi_level_below_the_valence_edge_eV": 0.131, "fermi_level_below_the_conduction_edge_eV": 1.604, "absorption_edge's_rise_eV": 0.122, "optical_mass_in_electron_masses": 0.55, "unscreened_plasma_energy_eV": 1.24}, "undoped_in_a_uniform_background": {"gap_change_eV": 0.009, "fermi_level_below_the_valence_edge_eV": 0.165, "absorption_edge's_rise_eV": 0.301, "optical_mass_in_electron_masses": 0.544, "unscreened_plasma_energy_eV": 1.25}, "undoped_with_rigid_bands": {"fermi_level_below_the_valence_edge_eV": 0.166, "absorption_edge's_rise_eV": 0.292, "optical_mass_in_electron_masses": 0.541, "unscreened_plasma_energy_eV": 1.25, "states_at_the_fermi_level_per_eV_cm3": 5.7e+21}}, "band_at_the_fermi_surface": {"slope_over_the_undoped_band's": 0.98, "at_each_pair_of_k_points": [1.01, 0.98, 0.98, 0.98], "with_only_the_seven_nearest_put_down_to_the_array": 0.87, "with_the_array's_own_slowing": 0.74, "weight_kept_percent": 64, "on_the_dopant_percent": 14.0, "mostly_in_its_shell": "p", "on_the_replaced_atom_when_undoped_percent": 2.3}, "scattering_potential_for_holes_eV_ang3": 140.0, "notes": ["The mass with the dopant is rough, and may change much with the cell, since the band keeps only 64% of its weight at the sampled k-points."]}, "agreement": "The methods agree on the number of free carriers. At the undoped lattice the gap narrows in HSE06, r²SCAN, TASK and LAK. Against the rigid bands', the optical mass changes by no more than 8% in HSE06, r²SCAN, TASK and LAK."}, "run_times": ["PBEsol relaxation of a doped cell in VASP, 6 runs (64 atoms): 118 to 1,110 s each on 16 vCPUs (AMD EPYC, Intel Xeon).", "r²SCAN relaxation of a doped cell in VASP, 4 runs (64 atoms): 450 to 5,427 s each on 32 vCPUs (AMD EPYC).", "r²SCAN bands of the doped cell in VASP, 2 runs (64 atoms): 1,607 to 2,976 s each on 32 vCPUs (AMD EPYC).", "r²SCAN stress of the doped cell in VASP (64 atoms): 3,116 s on 32 vCPUs (AMD EPYC).", "r²SCAN stress of the undoped cell in VASP (64 atoms): 2,701 s on 32 vCPUs (AMD EPYC).", "r²SCAN bands of the undoped cell in VASP (64 atoms): 1,811 s on 32 vCPUs (AMD EPYC).", "r²SCAN bands of the undoped cell with carriers in a uniform background in VASP (64 atoms): 1,707 s on 32 vCPUs (AMD EPYC).", "TASK bands of the doped cell in VASP (64 atoms): 4,316 s on 32 vCPUs (AMD EPYC).", "TASK bands of the undoped cell in VASP (64 atoms): 1,459 s on 32 vCPUs (AMD EPYC).", "TASK bands of the undoped cell with carriers in a uniform background in VASP (64 atoms): 1,661 s on 32 vCPUs (AMD EPYC).", "LAK bands of the doped cell in VASP (64 atoms): 3,220 s on 32 vCPUs (Intel Xeon).", "LAK bands of the undoped cell in VASP (64 atoms): 1,492 s on 32 vCPUs (AMD EPYC).", "LAK bands of the undoped cell with carriers in a uniform background in VASP (64 atoms): 1,437 s on 32 vCPUs (AMD EPYC).", "HSE06 bands of the doped cell in VASP (64 atoms): 11,392 s on 32 vCPUs (AMD EPYC).", "HSE06 bands of the undoped cell in VASP (64 atoms): 8,364 s on 32 vCPUs (AMD EPYC).", "HSE06 bands of the undoped cell with carriers in a uniform background in VASP (64 atoms): 8,285 s on 32 vCPUs (AMD EPYC)."]}